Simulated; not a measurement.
{"formula": "CsPb2Br5", "space_group": "I4/mcm", "property": "relaxed structure and ground state", "method": {"name": "r²SCAN", "program": "dft", "spin_orbit_shift_from": {"band gap": "r²SCAN+SOC", "formation energy": "r²SCAN+SOC"}, "in_general": "The crystal is relaxed with density functional theory in a plane-wave PAW code, using r²SCAN, a meta-GGA functional, with spin. DFT starts from a learned potential's guess (PET-MAD or PET-OMat) where that lies near the starting structure, and from the starting structure too where the guess goes far. A few collinear magnetic orders are tried wherever a moment survives, and the relaxation keeps the starting symmetry unless such an order lowers it. All this is at 0 K, for perfectly ordered crystals, without zero-point energy, spin–orbit coupling, a Hubbard U or long-range dispersion forces."}, "values": {"volume_Å3_per_atom": 35.34, "density_g_per_cm3": 5.56, "formation_energy_eV_per_atom": -1.349, "cohesive_energy_eV_per_atom": 2.97, "band_gap_eV": 3.46, "least_direct_gap_eV": 3.65, "formation_energy_with_spin_orbit_eV_per_atom": -1.277, "band_gap_with_spin_orbit_eV": 2.85, "magnetic_order": "none"}, "structure": {"cell": {"a": 8.529, "c": 15.548}, "sites": [["Cs", "4a", 0, 0, 0.25], ["Pb", "8h", 0.1682, 0.6682, 0], ["Br", "4c", 0, 0, 0], ["Br", "16l", 0.154, 0.654, 0.3731]], "relaxed_in": "r²SCAN", "starting_structure": "a calculated one from the Materials Project", "before_relaxation": {"space_group": "I4/mcm", "cell": {"a": 8.537, "c": 15.586}, "sites": [["Cs", "4a", 0, 0, 0.25], ["Pb", "8h", 0.1674, 0.6674, 0], ["Br", "4c", 0, 0, 0], ["Br", "16l", 0.1538, 0.6538, 0.3736]]}}, "notes_on_the_results": {"notes": ["Relaxed CsPb₂Br₅: space group I4/mcm, 16 atoms in the primitive cell, 35.34 Å³ per atom, 5.56 g/cm³", "Neighbours: Cs has 10 Br (8 at 3.75 and 2 at 3.89 Å). Pb has 8 Br (2 at 2.91, 2 at 3.17 and 4 at 3.39 Å). Br1 has 4 Pb at 3.17 Å and 2 Cs at 3.89 Å. Br2 has 3 Pb (1 at 2.91 and 2 at 3.39 Å) and 2 Cs at 3.75 Å.", "Formation energy: −1.349 eV per atom, from bcc Cs (space group Im-3m), fcc Pb (space group Fm-3m) and solid Br₂ (space group Cmce).", "Magnetism: no moments survive from a start with parallel spins.", "Band gap (r²SCAN): 3.46 eV, indirect, from a point near k = (0.5, 0, 0.03) to the zone-boundary point k = (0, 0, 1). The least direct gap is 3.65 eV, at the zone-boundary point k = (0, 0, 1). Here k is in the reciprocal axes of the conventional cell.", "Band gap in r²SCAN, with spin–orbit coupling: 2.85 eV, against 3.46 eV without it. With it the least direct gap is 3.04 eV.", "In r²SCAN the coupling raises the formation energy by 0.072 eV per atom, to −1.277."]}, "run_times": {"this_calculation": ["The learned potential PET-MAD, first guess at the structure, which DFT may not use (16 atoms): 8 s on 4 vCPUs (AMD EPYC).", "r²SCAN single point, 2 runs (16 atoms, 16 k-points): 6 s and 10 s (spin-polarised) on 4 vCPUs (AMD EPYC).", "r²SCAN relaxation (16 atoms, 16 k-points, 6 steps): 17 s on 4 vCPUs (AMD EPYC).", "r²SCAN relaxation (16 atoms, 75 k-points, 2 steps): 6 s on 16 vCPUs (AMD EPYC).", "r²SCAN single point with band energies, 2 runs (16 atoms, 16 k-points): 6 s (bands at 31 k-points) and 7 s (bands at 38 k-points) on 16 vCPUs (AMD EPYC).", "r²SCAN+SOC single point with band energies, 2 runs (16 atoms, 16 k-points): 11 s (bands at 11 k-points) and 32 s (with a search for the band edges over many further k-points) on 16 vCPUs.", "Together these used 19 vCPU-minutes."]}}